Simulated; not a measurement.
{"material": "amorphous Sn₃₁Zn₃₀In₂₆Ga₁₃ oxide", "family": "amorphous oxide semiconductors", "design": {"base": "Zn", "second": "Ga", "second_percent": 13, "third": "Sn", "third_percent": 31, "fourth": "In", "fourth_percent": 26}, "nominal_atomic_percent": {"Ga": 5.19, "In": 10.38, "O": 60.08, "Sn": 12.38, "Zn": 11.98}, "method": "One cell of this glass, which learned potentials quenched from the melt and DFT then relaxed. One cell's values scatter about the glass's. Springs kept the hot anions from pairing. So fast a quench leaves more disorder than a real glass has, and the composition may really crystallise or unmix. VASP then calculated the cells in r²SCAN+rVV10 at one k-point, without spin. A cell counts as relaxed if no force is over 0.15 eV/Å. A learned potential proposes how the ions follow a strain or a field, and directions in which it slides are pinned. That can leave one cell's modulus a fifth too high. The moduli are Voigt's averages, an upper bound. Neighbours are counted within 1.32 times the cation's usual distance to its three nearest anions, and their means are over the cations. The mean bond length averages each kind of bond's median. The formation energy is from the elements' crystals and molecules, whose runs had their own cutoff and k-meshes, with no correction. The electrons' responses are plain r²SCAN's. ε∞ is from our DFT code, by perturbation theory on a 3×3×3 mesh, with the cells as VASP had relaxed them. The ions' part of κ is VASP's, with Born charges from a finite field at one k-point. The spectrum is VASP's, of independent electrons on a 3×3×3 mesh, with the empty bands raised by HSE06's shift. Tauc's line is fitted where α is 30,000 to 200,000 per cm, and no gap is given where it ends well below the cells' lowest transitions. The index is at 633 nm, from our DFT code's ε∞, with that spectrum's dispersion.", "check_against_measurements": {"summary": "Against measurements on dense films and bulk glasses of oxides and oxynitrides, this method's mean error, and its root-mean-square error in a change, were: density 1% low and 5% (45 cases); Young's modulus 18% low and 21% (29 cases); index 1% high and 3% (34 cases); dielectric constant κ 3% low and 37% (76 cases); Tauc gap 13% low and 23% (31 cases, and 1 with no value). Over amorphous materials of all sorts, they were 1% high and 2% for 50 bond lengths, and 1% high and 13% for 53 coordination numbers. No formation energy or thermal conductivity was compared. Those cases had ε∞ from VASP's finite field at one k-point, so the index and κ with our DFT code's ε∞ haven't been compared with measurements.", "properties": {"density": {"bar": "met", "least_change_taken_as_resolved": "12%"}, "Young's modulus": {"bar": "missed, with an error in a change of 21% (23% among films), against a bar of 11% and 64% for predicting no change", "least_change_taken_as_resolved": "26%"}, "refractive index": {"bar": "missed, with an error in a change of 4.1% among films, against a bar of 3.5% and 19% for predicting no change", "least_change_taken_as_resolved": "7%"}, "dielectric constant κ": {"bar": "missed, with an error in a change of 37% (45% among films), against a bar of 15% and 90% for predicting no change", "least_change_taken_as_resolved": "57%"}, "mean bond length": {"bar": "missed, with an error in a change of 2.7% among films, against a bar of 2% and 22% for predicting no change", "least_change_taken_as_resolved": "4%"}, "mean coordination number": {"bar": "missed, with an error in a change of 13% (15% among films), against a bar of 10% and 69% for predicting no change", "least_change_taken_as_resolved": "17%"}}}, "atoms_in_the_cell": {"Ga": 5, "In": 9, "O": 59, "Sn": 13, "Zn": 12}, "density_g_per_cm3": 6.502, "youngs_modulus_gpa": 128.303, "mean_coordination": 5.333, "mean_bond_length_angstrom": 2.07, "formation_energy_ev_per_atom": -1.762, "static_dielectric_constant": 15.996, "refractive_index": 2.15, "bulk_modulus_gpa": 115.194, "shear_modulus_gpa": 48.808, "electronic_dielectric_constant": 4.373, "hse06_gap_between_levels_at_gamma_ev": 2.342, "failures": [], "structure_from_the_learned_potential": {"cubic_cell_side_angstrom": 10.606, "positions_angstrom": {"Ga": [[10.254, 5.117, 5.194], [4.889, 8.351, 5.977], [10.581, 10.249, 6.179], [7.843, 1.533, 9.503], [7.773, 10.58, 6.517]], "In": [[10.386, 2.498, 7.051], [9.643, 0.081, 1.667], [0.566, 4.77, 1.613], [1.309, 7.58, 0.481], [3.047, 2.487, 8.038], [2.883, 5.554, 5.463], [1.131, 5.395, 8.445], [4.049, 3.108, 2.936], [5.105, 2.021, 0.161]], "O": [[4.386, 1.359, 6.612], [2.087, 3.987, 2.759], [2.423, 8.377, 9.656], [10.043, 6.033, 9.75], [2.345, 7.132, 3.974], [7.252, 1.256, 5.196], [1.974, 5.481, 10.541], [9.404, 0.608, 7.266], [1.224, 9.634, 4.962], [8.884, 9.166, 5.772], [1.104, 3.246, 8.566], [5.414, 8.992, 9.342], [7.275, 5.395, 8.668], [10.313, 1.549, 4.938], [6.542, 0.577, 10.495], [6.626, 9.188, 3.602], [5.129, 6.945, 7.334], [9.042, 3.739, 5.872], [1.9, 9.015, 2.128], [3.241, 2.184, 1.108], [8.025, 5.715, 0.73], [7.133, 3.806, 3.737], [8.304, 1.411, 2.609], [0.8, 1.137, 2.276], [10.014, 5.788, 7.027], [1.982, 6.646, 7.021], [4.341, 7.237, 1.53], [8.897, 2.933, 8.572], [4.384, 4.46, 4.47], [5.163, 4.464, 1.565], [9.529, 9.058, 3.043], [6.247, 9.442, 6.736], [10.141, 8.839, 0.262], [1.329, 0.47, 10.248], [10.062, 3.889, 3.437], [5.077, 6.099, 9.989], [5.601, 1.808, 2.412], [10.053, 3.526, 0.48], [7.463, 6.612, 5.649], [4.165, 9.641, 4.561], [0.242, 6.746, 1.992], [7.233, 3.053, 0.001], [1.214, 4.1, 5.44], [6.808, 1.104, 7.899], [3.6, 9.418, 7.019], [0.34, 9.075, 7.659], [3.879, 0.96, 9.291], [6.232, 4.255, 6.485], [7.056, 8.072, 0.785], [8.374, 8.174, 8.634], [4.222, 9.959, 1.656], [3.468, 4.466, 7.293], [9.931, 6.862, 4.542], [9.348, 0.747, 10.261], [2.84, 1.667, 4.136], [1.585, 1.1, 6.842], [4.529, 3.548, 9.399], [6.974, 6.471, 3.108], [4.781, 7.085, 4.65]], "Sn": [[6.125, 6.266, 1.282], [2.454, 0.338, 1.272], [8.084, 7.978, 4.167], [5.075, 10.542, 8.123], [2.908, 0.241, 5.562], [1.079, 2.595, 3.824], [0.641, 8.098, 3.574], [5.238, 5.068, 8.162], [6.146, 5.403, 4.642], [3.844, 8.339, 3.082], [8.74, 7.475, 10.469], [8.62, 4.402, 9.912], [8.613, 2.547, 4.266]], "Zn": [[7.065, 3.07, 1.921], [0.356, 2.127, 10.192], [2.14, 8.385, 7.749], [6.515, 0.415, 3.343], [6.597, 7.819, 8.2], [9.604, 7.683, 7.161], [10.515, 10.045, 9.269], [3.726, 4.77, 0.222], [4.122, 7.744, 10.02], [6.048, 2.363, 6.327], [5.88, 9.584, 0.63], [8.099, 5.134, 6.955]]}}, "structure_relaxed_by_dft": {"cubic_cell_side_angstrom": 10.593, "positions_angstrom": {"Ga": [[10.234, 5.103, 5.183], [4.882, 8.338, 5.967], [10.555, 10.24, 6.153], [7.836, 1.542, 9.484], [7.761, 10.572, 6.516]], "In": [[10.382, 2.507, 7.037], [9.623, 0.079, 1.662], [0.566, 4.771, 1.623], [1.3, 7.574, 0.476], [3.04, 2.474, 8.039], [2.873, 5.538, 5.464], [1.141, 5.384, 8.434], [4.041, 3.103, 2.94], [5.099, 2.018, 0.172]], "O": [[4.377, 1.358, 6.611], [2.086, 3.988, 2.775], [2.421, 8.38, 9.648], [10.04, 6.039, 9.727], [2.349, 7.119, 3.974], [7.235, 1.251, 5.184], [1.966, 5.476, 10.531], [9.392, 0.62, 7.27], [1.232, 9.626, 4.944], [8.868, 9.159, 5.754], [1.107, 3.243, 8.563], [5.413, 8.97, 9.33], [7.267, 5.407, 8.667], [10.292, 1.524, 4.927], [6.533, 0.575, 10.468], [6.61, 9.166, 3.574], [5.107, 6.926, 7.318], [9.017, 3.722, 5.863], [1.905, 9.001, 2.124], [3.226, 2.189, 1.107], [8.03, 5.71, 0.736], [7.116, 3.799, 3.74], [8.286, 1.413, 2.599], [0.802, 1.127, 2.274], [10.009, 5.761, 7.021], [1.968, 6.642, 7.008], [4.342, 7.225, 1.524], [8.897, 2.947, 8.556], [4.377, 4.449, 4.474], [5.162, 4.45, 1.571], [9.516, 9.047, 3.041], [6.245, 9.421, 6.736], [10.125, 8.836, 0.257], [1.326, 0.47, 10.217], [10.041, 3.88, 3.436], [5.065, 6.081, 9.98], [5.587, 1.805, 2.405], [10.045, 3.531, 0.486], [7.459, 6.604, 5.645], [4.164, 9.634, 4.549], [0.238, 6.744, 1.998], [7.224, 3.062, 10.59], [1.207, 4.067, 5.45], [6.791, 1.117, 7.887], [3.597, 9.416, 7.014], [0.336, 9.061, 7.633], [3.867, 0.946, 9.298], [6.222, 4.252, 6.487], [7.052, 8.06, 0.781], [8.37, 8.185, 8.609], [4.218, 9.943, 1.644], [3.454, 4.458, 7.295], [9.927, 6.857, 4.545], [9.337, 0.752, 10.246], [2.838, 1.662, 4.137], [1.583, 1.102, 6.835], [4.535, 3.53, 9.385], [6.977, 6.454, 3.101], [4.789, 7.075, 4.629]], "Sn": [[6.125, 6.249, 1.274], [2.451, 0.332, 1.25], [8.075, 7.966, 4.154], [5.073, 10.526, 8.126], [2.908, 0.238, 5.56], [1.073, 2.577, 3.816], [0.647, 8.092, 3.57], [5.23, 5.061, 8.162], [6.139, 5.396, 4.64], [3.847, 8.327, 3.075], [8.728, 7.474, 10.437], [8.618, 4.406, 9.903], [8.594, 2.534, 4.259]], "Zn": [[7.051, 3.075, 1.916], [0.355, 2.133, 10.173], [2.14, 8.381, 7.74], [6.499, 0.412, 3.335], [6.591, 7.805, 8.178], [9.595, 7.662, 7.136], [10.484, 10.043, 9.234], [3.71, 4.751, 0.228], [4.118, 7.74, 10.026], [6.031, 2.363, 6.31], [5.888, 9.573, 0.64], [8.092, 5.117, 6.957]]}}, "run_times": ["r²SCAN response to a field in our DFT code, 4 runs (98 to 103 atoms): 27 to 31 s each on one H100."]}